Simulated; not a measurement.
{"formula": "KAg2RhCl8", "space_group": "P-1", "property": "band gap", "method": {"name": "HSE06, without phonons or spin–orbit coupling", "program": "dft", "known_error": "We have no test on such magnets, and in our tests on 44 magnetic insulators of 3d metals HSE06 missed the measured gap by 0.7 eV on average."}, "notes": ["Whether the gap is direct is judged in the zone of the magnetic cell, which is twice as large as the crystal's primitive cell and folds its bands.", "In our tests on eight semiconductors of Ru or Ir, HSE06's gaps were 0.3 eV wider than measured on average, and r²SCAN's were the nearer in six.", "The remaining notes are on the crystal's structure and ground state.", "r²SCAN+rVV10 can choose the wrong magnetic order, or give one to a crystal that really has none."], "caution": "The crystal's structure or ground state is in some doubt; see the notes after the results.", "structure": {"cell": {"a": 6.296, "b": 6.403, "c": 8.334, "alpha": 73.65, "beta": 64.75, "gamma": 69.45}, "sites": [["K", "1a", 0, 0, 0], ["Ag", "2i", 0.4582, 0.3996, 0.2482], ["Rh", "1b", 0, 0, 0.5], ["Cl", "2i", 0.1998, 0.6834, 0.6508], ["Cl", "2i", 0.1963, 0.2225, 0.536], ["Cl", "2i", 0.2323, 0.4843, 0.0482], ["Cl", "2i", 0.3258, 0.9043, 0.2323]], "relaxed_in": "r²SCAN+rVV10", "starting_structure": "a calculated one from the Alexandria database"}, "values": {"band_gap_eV": 0.95, "gap_type": "indirect", "least_direct_gap_eV": 0.98, "sizes_of_the_largest_moments_within_atomic_spheres_μB": {"Ag": 0.35, "Cl": 0.28}}, "ground_state": {"method": "r²SCAN+rVV10", "program": "dft", "energy_above_hull_meV_per_atom": 71, "band_gap_eV": 0.07, "magnetic_order": "antiferromagnetic"}, "notes_on_the_results": {"notes": ["The remaining notes are on the crystal's structure and ground state.", "The crystal's relaxation moved far from the starting structure."]}, "run_times": {"this_property": ["HSE06 single point with band energies, 2 runs (24 atoms, 18 k-points, spin-polarised): 68 s (bands at 7 k-points) and 2.0 min (bands at 9 k-points) on 32 vCPUs (Intel Xeon).", "PBEsol+U single point (24 atoms, 6 k-points, spin-polarised): 15 s on 4 vCPUs (Intel Xeon).", "HSE06 single point (24 atoms, 18 k-points, spin-polarised): 63 s on 32 vCPUs (Intel Xeon).", "Together these used 2.2 vCPU-hours."]}}